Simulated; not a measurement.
{"formula": "Zn3BeSe4", "space_group": "P-43m", "property": "surface energy and band edges", "of": {"face": "(3 3 1)", "terminations": ["Se, with Se (out of 3 Se) at 0.20 Å, 2 Zn (out of Zn3Be) at 0.44 Å and Se at 1.27 Å beneath it as cut", "ZnBe (out of Zn3Be), with 2 Se (out of 3 Se) at 0.30 Å and Zn3Be at 1.27 Å beneath it as cut"]}, "method": {"name": "r²SCAN on a slab", "program": "dft"}, "notes": ["The cut isn't flat, but goes round some atoms.", "The cut breaks 6.7 Zn–Se (2.44 Å) and 2.2 Be–Se (2.27 Å) bonds per nm², for the two new faces together.", "The slab's two sides differ, so its energy and stress are their means, and any pair of numbers is in the order of the terminations.", "The slab is bare and stoichiometric. A learned potential (PET-OMat) chose its cut.", "The remaining notes are on the crystal's structure and ground state.", "The gap in r²SCAN is typically 20 to 30% too narrow, by our tests."], "caution": "Some of these results are doubtful; see the notes after them.", "values": {"mean_surface_energy_J_per_m2": null, "ionisation_energy_eV": null, "electron_affinity_eV": null}, "structure": {"cell": {"a": 5.54}, "sites": [["Zn", "3c", 0, 0.5, 0.5], ["Be", "1a", 0, 0, 0], ["Se", "4e", 0.2367, 0.2367, 0.2367]], "relaxed_in": "r²SCAN", "starting_structure": "a calculated one, made by putting other elements into a structure from the Materials Project or the Crystallography Open Database and relaxing it with the learned potential PET-OMat", "slab": {"atoms": 104, "thickness_A": 16.5, "surface_cell": {"a": 7.84, "b": 17.52, "gamma": 77.1}}}, "ground_state": {"method": "r²SCAN", "program": "dft", "energy_above_hull_meV_per_atom": 17, "magnetic_order": "none"}, "notes_on_the_results": {"notes": ["As cut, the slab has an electric field inside, from a polar cut or from charge that passes between its sides, and it wasn't relaxed. Another termination of this face needn't have one. Such a field tilts a slab's levels, and makes its energy depend on its thickness. So its figures are unreliable, and none is given as a value."], "on_the_method": {"known_error": "None applies, since it gives no value."}}, "run_times": {"this_property": ["The learned potential PET-OMat, first guess at the structure, which DFT may not use (8 atoms): 9 s on 4 vCPUs (Intel Xeon).", "The learned potential PET-OMat, screening and relaxations of candidate slabs, 4 runs (at most 128 atoms): from 42 s (1 face) to 3.9 min (9 faces) on 16 vCPUs (AMD EPYC), summing to 6.8 min.", "r²SCAN single point, 9 runs: from 18 s (40 atoms, 12 k-points, cell with vacuum) to 8.6 min (104 atoms, 28 k-points, cell with vacuum) on 16 vCPUs (AMD EPYC), summing to 28 min.", "r²SCAN single point, 5 runs: from 12 s (24 atoms, 9 k-points, cell with vacuum) to 2.9 min (8 atoms, 1,218 k-points) on 4 vCPUs (AMD EPYC), summing to 4.4 min.", "r²SCAN single point, 5 runs: from 6 s (8 atoms, 80 k-points) to 37 s (24 atoms, 16 k-points, cell with vacuum) on 4 vCPUs, summing to 95 s.", "r²SCAN relaxation in a fixed cell, 2 runs (24 atoms, 9 k-points, cell with vacuum, 4 steps): 17 to 36 s each on 4 vCPUs.", "r²SCAN relaxation in a fixed cell, 2 runs (9 k-points, cell with vacuum): 7 s (32 atoms, 2 steps) and 31 s (40 atoms, 4 steps) on 16 vCPUs (AMD EPYC).", "r²SCAN single point with band energies, 2 runs (cell with vacuum): 28 s (32 atoms, 16 k-points, bands at 20 k-points) and 54 s (40 atoms, 12 k-points, bands at 22 k-points) on 16 vCPUs (AMD EPYC).", "r²SCAN single point with band energies (8 atoms, 54 k-points, bands at 1 k-point): 7 s on 4 vCPUs (AMD EPYC).", "HSE06 single point (8 atoms, 54 k-points): 9 s on 16 vCPUs (AMD EPYC).", "HSE06 single point, 2 runs (24 atoms, cell with vacuum): 31 s (9 k-points) and 40 s (6 k-points) on 16 vCPUs (AMD EPYC).", "Together these used 11 vCPU-hours.", "These runs were for 5 cuts of its faces together."]}}